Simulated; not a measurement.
{"formula": "AgCu3Mn4O12", "space_group": "Im-3", "property": "electric field gradients and quadrupole couplings", "method": {"name": "r²SCAN+U (U = 3 eV on Cu and 1.7 eV on Mn)", "program": "dft", "known_error": "In our tests on 74 crystals, none a known magnet or with a U, 83 quadrupole couplings lay typically 10% from the measured ones, but small ones can be far off, and in four salts with nearly degenerate d orbitals Fe's Mössbauer splittings were mostly 1.6 to 3 times too large."}, "notes": ["The gradients are for atoms at rest. Vzz is the tensor's principal value of largest size. A coupling is the size of eQVzz/h, for the isotope's tabulated quadrupole moment Q (Stone, IAEA, INDC(NDS)-0833, 2021).", "The gradients are those of the magnetic state, whose order, uneven filling of the orbitals or slight distortion can give a site a gradient or an asymmetry that the structure's symmetry forbids. Where it makes a site's atoms differ, the largest is given. An NQR line leaves out the hyperfine field of that order, which would split it.", "The remaining notes are on the crystal's structure and ground state.", "r²SCAN+U can choose the wrong magnetic order, or give one to a crystal that really has none."], "caution": "Some of these results are doubtful; see the notes after them.", "values": {"sites": {"Ag": {"Vzz_1e21_V_per_m2": 0.0}, "Cu": {"Vzz_1e21_V_per_m2": -9.5, "asymmetry": 0.12, "Vzz_axis": "along ⟨100⟩", "isotope": "63Cu", "quadrupole_coupling_size_MHz": 50.5, "highest_NQR_line_MHz": 25.3}, "Mn": {"Vzz_1e21_V_per_m2": -0.21, "asymmetry": 0.0, "isotope": "55Mn", "quadrupole_coupling_size_MHz": 1.66, "highest_NQR_line_MHz": 0.498}, "O": {"Vzz_1e21_V_per_m2": -7.74, "asymmetry": 0.88, "isotope": "17O", "quadrupole_coupling_size_MHz": 4.79, "highest_NQR_line_MHz": 1.29}}}, "structure": {"cell": {"a": 7.208}, "sites": [["Ag", "2a", 0, 0, 0], ["Cu", "6b", 0, 0.5, 0.5], ["Mn", "8c", 0.25, 0.25, 0.25], ["O", "24g", 0, 0.186, 0.3059]], "relaxed_in": "r²SCAN+U (U = 3 eV on Cu and 1.7 eV on Mn)", "starting_structure": "a calculated one from the Alexandria database"}, "ground_state": {"method": "r²SCAN+U", "program": "dft", "energy_above_hull_meV_per_atom": 62, "magnetic_order": "ferrimagnetic"}, "notes_on_the_results": {"notes": ["Among the atoms of Cu, Vzz lies along 3 different directions.", "By Löwdin's projections, Cu's d orbitals hold 9.28 electrons, and dxy + dx²−y² − (dxz + dyz)/2 − dz² is −0.61, with z along the axis of Vzz. These counts move charge from anions to cations, so they compare only between sites with like neighbours, and to about 0.03 electron. A positive imbalance makes Vzz more positive, but uneven p orbitals, which aren't counted, often outweigh it.", "At Mn and O, a coarser mesh of k-points may change the gradient by up to a quarter, or by 0.04 × 10²¹ V/m² where it is small.", "Where the asymmetry is near 1, Vzz's sign and axis say little.", "The remaining notes are on the crystal's structure and ground state.", "The electrons with a U may settle in several states, and this is the lowest that a search found in this cell.", "The ground state's Fermi level lies about 0.2 eV below a gap of about 0.3 eV, with 1 hole between them for every 20 atoms.", "The crystal comes out as a metal with its U, which suits insulators: a U favours moments, and an order of charges or orbitals that would open a gap can be missed."]}, "run_times": {"this_property": ["r²SCAN+U single point with electric field gradients, 2 runs (20 atoms, spin-polarised): 25 s (8×8×8 k-mesh) and 40 s (10×10×10 k-mesh) on 16 vCPUs (AMD EPYC).", "r²SCAN+U single point (20 atoms, 8×8×8 k-mesh, spin-polarised): 28 s on 16 vCPUs (AMD EPYC).", "Together these used 25 vCPU-minutes."]}}